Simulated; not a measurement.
{"formula": "V7Fe6", "space_group": "R-3m", "property": "magnetocrystalline anisotropy and orbital moments", "method": {"name": "r²SCAN with spin–orbit coupling, in the projected form, by second variation, summed by tetrahedra, without the spins' canting", "program": "dft", "known_error": "On 20 ferromagnetic metals in our tests, given their measured structures and orders, it had the measured easy direction for 16 and the anisotropy constant within a factor of two for 10, but another order can reverse its sign. r²SCAN has no unique form for spins that can tilt. On 60 random magnets with small cells, in the DFT code but with smearing, older PAW data and coarser k-meshes, the spin–orbit part in its multicollinear form, which we trust less, differed from the projected form's by a median of 21%, and had the other sign for 6."}, "notes": ["The anisotropy field is 2K/M, the magnetic hardness is √(K/μ₀M²), and the bound on the energy product is for a coercivity as large as that field.", "The anisotropy is for 0 K, and includes the dipolar energy. We haven't tested the orbital moments against measurements.", "The remaining notes are on the crystal's structure and ground state.", "r²SCAN puts the magnetic metals Cr, Fe and Co too low in energy beside many of their compounds, so one that has been made can seem unstable, most of all where that element is among its competing phases.", "r²SCAN can give a metal moments that are too large, or that the real one lacks, and can choose the wrong order."], "caution": "The crystal's structure or ground state is in some doubt; see the notes after the results.", "structure": {"cell": {"a": 4.685, "c": 25.287}, "sites": [["V", "3a", 0, 0, 0], ["V", "6c", 0, 0, 0.1665], ["V", "6c", 0, 0, 0.3508], ["V", "6c", 0, 0, 0.4547], ["Fe", "18h", 0.1637, 0.8363, 0.7443]], "relaxed_in": "r²SCAN", "starting_structure": "a guess, made by putting other elements into another crystal's structure, and relaxing or resizing it with learned potentials"}, "values": {"anisotropy_constant_MJ_per_m3": 0.93, "anisotropy_energy_meV_per_magnetic_atom": 0.084, "easy_axis": "c", "direction_is_clear_of_the_k_point_error": true, "anisotropy_field_T": 3.6, "magnetic_hardness_parameter": 1.68, "bound_on_the_energy_product_kJ_per_m3": 82, "spin_magnetisation_T": 0.64, "orbital_moments_μB": {"spins along c": {"V1": -0.009, "V2": -0.016, "V3": -0.016, "V4": -0.024, "Fe": 0.042}, "spins along a": {"V1": -0.015, "V2": -0.016, "V3": -0.011, "V4": -0.014, "Fe": 0.036}}}, "ground_state": {"method": "r²SCAN", "program": "dft", "energy_above_hull_meV_per_atom": 107, "magnetic_order": "ferrimagnetic", "kind_of_order_is_decided_in_this_method": false}, "notes_on_the_results": {"notes": ["In the calculated order, spins are parallel out to 2.30 Å, and opposed in all of the Fe–V1 pairs at 2.40 Å and in all of the Fe–V2 pairs at 2.62 Å. That leaves out the V atoms with smaller moments. An element's sites are numbered as they come in the structure. The real crystal's pattern can be another.", "Spin–orbit coupling is added to the collinear state by second variation. In r²SCAN the spin moments within atomic spheres are V1 −0.86, V2 −0.60, V3 0.63, V4 −0.45, Fe 1.93 μB. The magnetic atoms are taken to be those of V1, V2, V3 and Fe.", "The easy axis is c. Spins at right angles to it, along a, cost 0.084 meV per magnetic atom more, so K = 0.93 MJ/m³, to within about 0.02 from the k-points and how they are summed.", "In meV per magnetic atom, the energy along a less that along c is made of +0.120 from spin–orbit coupling in second variation with smearing, −0.003 from removing the smearing and −0.033 from the dipolar fields between the atoms (without a sample's shape). Half the change in each element's spin–orbit energy is V +0.020, Fe +0.101. That splits what two elements cause together equally between them, and would add up to the first part if second order were exact.", "Orbital moments are means over a site's atoms, projected on orthogonalised (Löwdin) atomic orbitals, in second variation, and positive where parallel to the atom's spin.", "The dipolar part is summed over the spin density of the run without spin–orbit coupling. It leaves out each atom's field on itself, taking an atom to be all the points that lie nearest to it.", "In its projected form, r²SCAN sees the spin density only along the direction that is being tested, so a tilt of the spins away from that direction has no exchange field. Symmetry lets the spins cant when they lie along some of these directions. The projected form leaves out the energy of that canting, which can exceed the whole anisotropy, and reverse its sign.", "The finest k-mesh has 2,048 points. The directions' energies are summed on it by tetrahedra, which have no smearing but converge more slowly with the k-mesh. The density, the spin and orbital moments and the elements' shares have a Gaussian smearing of 0.1 eV. The PAW data and the cutoff, of 561 eV, are the defaults of the DFT code.", "The remaining notes are on the crystal's structure and ground state.", "The magnetic order is undecided, since the lowest states are too close to rank with confidence."]}, "run_times": {"this_property": ["r²SCAN single point (13 atoms, 256 k-points, spin-polarised): 40 s on 4 vCPUs (Intel Xeon).", "NumPy and SciPy, dipolar sum over the spin density: 8 s on 4 vCPUs (Intel Xeon).", "r²SCAN single point with force-theorem magnetic anisotropy, continued from the converged state (13 atoms, 256 k-points, 2,048-point k-mesh for the non-self-consistent bands, spin-polarised): 7.9 min on 4 vCPUs (Intel Xeon).", "Together these used 35 vCPU-minutes."]}}